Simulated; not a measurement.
{"material": "amorphous SiO₂/largely crystalline HfO₂ with an oxide layer of 75% Dy and 25% Ba", "family": "dipole layers between amorphous silica and largely crystalline hafnia", "design": {"dopant": "Dy", "codopant": "Ba", "share": 25}, "added_cations_1e14_per_cm2": {"Ba": 1.81, "Dy": 5.44}, "method": "Learned potentials made this structure. NEP89 quenched the two films, and PET-MAD relaxed them, and then, with every mass set to 25 u, melted the middle of the stack at 5000 K, held it at 3200 K for 4.5 ps, cooled it to 1400 K in 9 ps and then to 100 K, and relaxed it. r²SCAN in our DFT code at 500 eV (PAW, Γ point, dipole correction) then relaxed it for up to 12 steps, towards 0.12 eV/Å. Atoms tagged 0 stayed where the potentials put them, and those tagged 2 moved as one body. The undoped stacks' and crystalline oxides' values were calculated beforehand in our DFT code, with the same PAW files. A threshold shift is the vacuum step of a blank, which is the same stack with a layer of HfO₂, less this stack's. The learned potential is poor for open 4f shells, so it melted Y in place of Dy, and only the DFT relaxation tells the two apart. There Dy is trivalent, with its 4f electrons held in the core, so their levels are left out of the gap.", "check_against_measurements": "This method missed its check: for six elements, differences between mean shifts were 0.32 V off, where 0.25 was allowed and predicting no change gives 0.44. That supports a large change's direction, and not its size. The other quantities are unchecked. No measured shift was compared for Ba. Measured with Dy alone, in other stacks: about −0.25 V from a 1 nm cap, of which an unknown share reached the interface (Van Elshocht et al., Journal of Vacuum Science and Technology B 27, 209, 2009).", "limits": "There is no silicon channel, gate metal or fixed charge, and the layer was put at the interface by hand. The potentials have no explicit long-range electrostatics. PET-MAD's energies favour large dipoles more than r²SCAN's do, so it probably exaggerates differences between layers. The slab's free faces can set its gap. The melt's height is fixed by an assumed volume for each oxide, which the added thickness mostly repeats.", "note": "This is one small glass. Its step scatters from glass to glass by 0.6 to 1.2 V, depending on the layer, so only the mean of many is a prediction. A state's shares are as our DFT code divides it among the atoms, and another division would give other shares.", "caution": "Some of these results are doubtful; see the notes after them.", "zero_of_the_shifts": "The blank only adds HfO₂ to HfO₂, which should shift nothing, yet its vacuum step lies 0.26 ± 0.05 V from that of the stack with no layer, for an unknown cause. So the zero of these shifts is unsure by about that much, and those from the blank were mostly more negative than the measured ones.", "threshold_shift_of_all_cells_V": {"mean": -0.667, "standard_error": 0.075, "cells": 128, "mean_from_the_stack_with_no_layer": -0.402}, "r2SCAN": {"vacuum_step_hafnia_less_silica_eV": -1.376, "slab_gap_eV": 3.812, "highest_filled_state_shares": {"Si": 0.02, "O": 0.95, "Hf": 0.01, "Dy": 0.01, "Ba": 0.01}, "lowest_empty_state_shares": {"Si": 0.0, "O": 0.38, "Hf": 0.61, "Dy": 0.0, "Ba": 0.0}, "threshold_shift_V": -0.229, "largest_force_left_eV_per_angstrom": 0.094, "dopants": {"Ba": {"effective_coordination_number": 5.96, "oxygen_bond_angstrom": 2.758, "share_of_its_oxygens_on_Si": 0.57, "share_of_its_oxygens_on_Hf": 0.43}, "Dy": {"effective_coordination_number": 4.93, "oxygen_bond_angstrom": 2.241, "share_of_its_oxygens_on_Si": 0.48, "share_of_its_oxygens_on_Hf": 0.57}}, "Si_O_Si_bridges": 41, "oxygens_on_one_Si": 14, "O_O_bonds": 0}, "structure_from_the_learned_potentials": {"cell_angstrom": [10.5, 10.5, 30.0], "elements": "Si Si O O Si O O Si O Si Si Si O O O O Si Si O O O O Si O O O O O Si O Si O O O O O Si O Si O Si O O O O O O O O O Si O Si Si Si Si O Si O O O O O Si Si O O O O O O Si O Hf O Hf O O O O O O O O O Hf O Hf Hf O O O O O O Hf Hf O Hf Hf O O O O O O Hf Hf O Hf Hf Hf O O Hf O Hf O O Hf O Hf O O Hf Hf O Hf O O O O O O Hf O O O O Hf O Hf O O O Dy O O O O Dy O Ba O Dy O Dy O O Dy O Dy Ba", "tags": "0110000100011010001011010101101001010110101110000001011100011110110101012221211111212112122112121111211222211121222122222222121122211122112211111111111111111111111", "positions_angstrom": [[4.136, 7.156, 6.606], [7.452, 0.103, 11.81], [7.715, 1.582, 11.105], [8.192, 3.64, 8.924], [0.783, 10.255, 6.258], [3.46, 0.611, 9.29], [5.888, 6.121, 8.824], [4.377, 6.13, 11.931], [10.328, 5.417, 8.203], [1.398, 2.364, 6.751], [1.23, 7.497, 6.177], [3.644, 4.78, 18.053], [8.275, 9.337, 11.18], [1.045, 3.868, 6.327], [1.787, 5.762, 9.603], [9.166, 0.664, 9.123], [3.33, 0.616, 7.682], [4.938, 7.411, 9.221], [3.399, 5.341, 16.543], [4.761, 0.127, 7.143], [3.598, 9.452, 12.6], [8.046, 7.907, 14.258], [5.347, 4.935, 7.802], [3.527, 1.452, 11.687], [4.253, 4.158, 8.712], [7.971, 0.118, 13.37], [7.31, 9.97, 7.359], [7.758, 4.084, 11.431], [9.107, 7.922, 11.407], [4.71, 5.647, 6.487], [8.307, 2.972, 10.421], [0.608, 2.029, 8.132], [0.932, 1.259, 5.622], [1.147, 0.836, 10.429], [3.703, 7.352, 8.165], [3.664, 4.857, 11.224], [5.804, 9.42, 7.427], [2.332, 3.064, 9.959], [3.409, 1.141, 15.113], [8.168, 1.87, 6.977], [10.49, 1.543, 9.55], [9.794, 10.191, 6.854], [9.345, 2.243, 16.368], [5.844, 0.009, 11.808], [3.568, 6.459, 13.308], [0.265, 6.257, 5.734], [1.03, 7.616, 7.806], [5.348, 8.243, 6.359], [2.071, 10.156, 7.276], [5.714, 8.797, 8.931], [7.937, 3.423, 7.351], [9.915, 2.715, 10.54], [8.584, 0.428, 7.601], [2.646, 1.519, 10.362], [2.933, 4.578, 9.776], [7.456, 5.463, 12.247], [6.418, 3.913, 7.174], [10.377, 4.962, 6.64], [2.784, 7.264, 5.749], [4.53, 7.281, 10.783], [10.193, 7.763, 12.556], [7.991, 6.728, 11.418], [2.189, 0.088, 15.043], [0.256, 6.779, 8.971], [4.396, 0.31, 12.488], [5.852, 5.654, 12.477], [2.973, 2.084, 7.053], [9.879, 7.627, 9.944], [0.846, 8.879, 5.407], [8.123, 5.196, 13.683], [8.918, 4.305, 6.396], [7.739, 9.443, 14.589], [3.484, 0.414, 24.529], [10.104, 7.411, 23.066], [5.97, 2.162, 22.766], [8.817, 4.009, 17.488], [5.967, 5.661, 22.773], [4.883, 7.217, 20.961], [6.647, 4.055, 21.089], [5.121, 5.239, 18.549], [3.532, 3.151, 18.115], [1.445, 6.996, 15.259], [0.718, 9.16, 22.773], [0.412, 4.594, 14.152], [0.716, 5.662, 22.779], [5.458, 9.373, 16.984], [9.08, 5.825, 16.602], [2.191, 2.162, 24.158], [7.232, 2.207, 20.668], [8.732, 3.91, 24.534], [8.693, 2.167, 22.57], [0.04, 7.78, 18.014], [2.24, 9.093, 18.927], [3.446, 2.169, 22.574], [8.714, 9.42, 18.791], [10.103, 3.912, 23.063], [0.099, 2.284, 19.932], [0.305, 3.38, 18.193], [3.731, 2.14, 20.319], [8.79, 0.534, 17.287], [5.968, 9.161, 22.77], [6.949, 7.87, 17.162], [1.976, 1.675, 19.568], [3.444, 9.16, 22.577], [3.482, 3.911, 24.532], [8.69, 5.661, 22.577], [2.19, 5.66, 24.162], [3.691, 8.831, 20.364], [4.93, 9.01, 18.855], [8.517, 7.194, 18.141], [2.189, 9.16, 24.161], [0.312, 9.255, 19.45], [8.732, 0.414, 24.524], [8.731, 7.412, 24.536], [7.438, 9.16, 24.158], [9.854, 8.033, 20.759], [10.106, 0.412, 23.057], [6.291, 3.91, 24.583], [3.441, 5.661, 22.576], [7.44, 2.162, 24.154], [3.481, 7.411, 24.531], [4.856, 0.412, 23.059], [6.293, 0.414, 24.584], [1.041, 3.91, 24.59], [2.134, 5.427, 20.899], [7.438, 5.66, 24.161], [6.21, 9.536, 15.068], [6.214, 5.741, 20.154], [1.043, 0.413, 24.584], [1.041, 7.414, 24.593], [6.29, 7.412, 24.586], [0.167, 0.501, 18.167], [7.065, 0.299, 21.002], [10.149, 0.404, 20.85], [4.853, 3.911, 23.058], [8.692, 9.158, 22.575], [8.589, 2.387, 19.194], [2.151, 7.35, 20.845], [0.718, 2.163, 22.77], [4.853, 7.409, 23.06], [2.757, 2.649, 15.31], [8.01, 9.12, 20.656], [7.305, 7.43, 19.954], [3.756, 4.074, 20.852], [7.974, 5.312, 18.882], [2.774, 8.535, 14.293], [8.855, 9.949, 15.688], [0.458, 3.988, 20.956], [2.456, 5.557, 18.863], [4.192, 0.803, 16.543], [1.637, 1.934, 17.264], [4.527, 1.094, 13.934], [6.228, 6.147, 15.408], [6.784, 0.523, 17.435], [2.39, 4.903, 14.587], [3.877, 8.295, 16.201], [2.144, 7.341, 17.362], [7.052, 3.71, 16.604], [5.589, 2.165, 19.51], [5.606, 2.334, 17.359], [4.219, 0.292, 20.968], [9.845, 6.563, 14.426], [9.308, 2.724, 13.799]]}, "structure_after_r2SCAN": {"cell_angstrom": [10.5, 10.5, 30.0], "elements": "Si Si O O Si O O Si O Si Si Si O O O O Si Si O O O O Si O O O O O Si O Si O O O O O Si O Si O Si O O O O O O O O O Si O Si Si Si Si O Si O O O O O Si Si O O O O O O Si O Hf O Hf O O O O O O O O O Hf O Hf Hf O O O O O O Hf Hf O Hf Hf O O O O O O Hf Hf O Hf Hf Hf O O Hf O Hf O O Hf O Hf O O Hf Hf O Hf O O O O O O Hf O O O O Hf O Hf O O O Dy O O O O Dy O Ba O Dy O Dy O O Dy O Dy Ba", "tags": "0110000100011010001011010101101001010110101110000001011100011110110101012221211111212112122112121111211222211121222122222222121122211122112211111111111111111111111", "positions_angstrom": [[4.136, 7.156, 6.606], [7.453, 0.244, 11.756], [7.645, 1.695, 10.997], [8.192, 3.64, 8.924], [0.783, 10.255, 6.258], [3.46, 0.611, 9.29], [5.888, 6.121, 8.824], [4.35, 6.19, 11.916], [10.328, 5.417, 8.203], [1.398, 2.364, 6.751], [1.23, 7.497, 6.177], [3.567, 5.3, 17.984], [8.238, 9.457, 11.12], [1.045, 3.868, 6.327], [1.766, 5.797, 9.601], [9.166, 0.664, 9.123], [3.33, 0.616, 7.682], [4.938, 7.411, 9.221], [3.385, 5.763, 16.446], [4.761, 0.127, 7.143], [3.612, 9.638, 12.563], [8.012, 8.231, 14.28], [5.347, 4.935, 7.802], [3.548, 1.604, 11.626], [4.253, 4.158, 8.712], [8.049, 0.35, 13.275], [7.31, 9.97, 7.359], [7.88, 4.208, 11.46], [9.062, 8.038, 11.346], [4.71, 5.647, 6.487], [8.329, 3.062, 10.428], [0.608, 2.029, 8.132], [0.932, 1.259, 5.622], [1.154, 0.858, 10.422], [3.703, 7.352, 8.165], [3.625, 4.92, 11.213], [5.804, 9.42, 7.427], [2.3, 3.104, 9.916], [3.313, 1.471, 15.044], [8.168, 1.87, 6.977], [10.483, 1.552, 9.549], [9.794, 10.191, 6.854], [9.186, 2.715, 16.332], [5.853, 0.16, 11.844], [3.557, 6.62, 13.266], [0.265, 6.257, 5.734], [1.03, 7.616, 7.806], [5.348, 8.243, 6.359], [2.071, 10.156, 7.276], [5.714, 8.797, 8.931], [7.937, 3.423, 7.351], [9.926, 2.734, 10.543], [8.584, 0.428, 7.601], [2.643, 1.564, 10.324], [2.917, 4.609, 9.763], [7.442, 5.589, 12.236], [6.418, 3.913, 7.174], [10.377, 4.962, 6.64], [2.784, 7.264, 5.749], [4.516, 7.333, 10.772], [10.132, 7.927, 12.513], [7.915, 6.872, 11.395], [2.107, 0.409, 14.914], [0.256, 6.779, 8.971], [4.402, 0.502, 12.481], [5.825, 5.682, 12.427], [2.973, 2.084, 7.053], [9.856, 7.646, 9.915], [0.846, 8.879, 5.407], [8.085, 5.437, 13.693], [8.918, 4.305, 6.396], [7.755, 9.783, 14.554], [3.259, 1.088, 24.402], [9.879, 8.085, 22.939], [5.745, 2.836, 22.639], [8.669, 4.497, 17.469], [5.743, 6.335, 22.646], [4.642, 7.853, 20.835], [6.424, 4.667, 21.047], [5.001, 5.833, 18.5], [3.42, 3.669, 18.073], [1.365, 7.336, 15.237], [0.494, 9.834, 22.646], [0.339, 4.882, 14.237], [0.492, 6.336, 22.652], [5.387, 9.832, 16.874], [8.967, 6.311, 16.59], [1.966, 2.836, 24.031], [7.082, 2.846, 20.6], [8.508, 4.584, 24.407], [8.468, 2.841, 22.443], [-0.023, 8.244, 18.026], [2.172, 9.737, 18.726], [3.221, 2.843, 22.447], [8.654, 9.902, 18.692], [9.879, 4.585, 22.936], [-0.022, 2.874, 19.886], [0.202, 3.887, 18.1], [3.598, 2.815, 20.204], [8.717, 0.976, 17.201], [5.744, 9.834, 22.643], [6.839, 8.33, 17.123], [1.842, 2.252, 19.528], [3.22, 9.833, 22.45], [3.257, 4.585, 24.405], [8.466, 6.334, 22.45], [1.965, 6.334, 24.035], [3.573, 9.524, 20.201], [4.899, 9.658, 18.79], [8.408, 7.689, 18.115], [1.965, 9.834, 24.034], [0.252, 9.707, 19.419], [8.508, 1.088, 24.397], [8.506, 8.085, 24.409], [7.214, 9.834, 24.031], [9.66, 8.594, 20.735], [9.882, 1.086, 22.93], [6.066, 4.584, 24.456], [3.216, 6.334, 22.449], [7.216, 2.836, 24.027], [3.256, 8.084, 24.404], [4.632, 1.086, 22.932], [6.069, 1.087, 24.457], [0.816, 4.584, 24.463], [1.942, 6.109, 20.761], [7.214, 6.334, 24.034], [6.226, 9.975, 15.006], [6.052, 6.358, 20.115], [0.819, 1.086, 24.457], [0.816, 8.087, 24.466], [6.066, 8.086, 24.459], [0.07, 0.993, 18.119], [6.912, 0.935, 20.884], [9.965, 1.005, 20.757], [4.628, 4.585, 22.931], [8.468, 9.831, 22.448], [8.477, 3.02, 19.168], [1.869, 8.052, 20.578], [0.494, 2.837, 22.643], [4.629, 8.083, 22.933], [2.682, 2.989, 15.237], [7.848, 9.756, 20.521], [7.152, 8.027, 19.908], [3.591, 4.748, 20.739], [7.835, 5.854, 18.87], [2.659, 8.862, 14.24], [8.858, 10.351, 15.636], [0.337, 4.649, 20.823], [2.343, 6.094, 18.732], [4.085, 1.187, 16.484], [1.53, 2.408, 17.252], [4.462, 1.349, 13.896], [6.144, 6.556, 15.36], [6.713, 1.01, 17.336], [2.339, 5.232, 14.579], [3.82, 8.72, 16.113], [2.05, 7.848, 17.302], [6.904, 4.213, 16.599], [5.468, 2.783, 19.405], [5.483, 2.77, 17.265], [4.071, 0.959, 20.847], [9.777, 6.836, 14.433], [9.324, 2.979, 13.784]]}, "notes_on_the_results": {"known_limit": "Where our DFT code holds a lanthanide's 4f shell in the core, it uses pslibrary's PAW files with an added f projector. That projector was set by agreement with VASP, so a repeat in VASP isn't wholly independent. "}, "run_times": ["melt and quench of 2 cells with the learned potential PET-MAD, 64 runs (163 atoms): 2,041 to 4,757 s each on 4 vCPUs (AMD EPYC, Intel Xeon).", "r²SCAN relaxation in our DFT code, 128 runs (163 atoms): 119 to 1,450 s each on 16 vCPUs (AMD EPYC, Intel Xeon).", "HSE06 single point in our DFT code, 4 runs (163 atoms): 458 to 1,595 s each on 16 vCPUs (AMD EPYC, Intel Xeon)."]}